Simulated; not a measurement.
{"formula": "Tb(OH)2Cl", "space_group": "P2_1/m", "property": "dielectric response", "method": {"name": "r²SCAN perturbation theory, at 0 K", "program": "our DFT code", "known_error": "In our tests against measurements, in r²SCAN, electronic permittivities of main-group and closed-shell compounds were typically 4% too high (65 crystals), and static ones under 20 were 4% off (85, mostly measured at room temperature); in oxides with 4f in the core, three electronic ones were within 7% and four static ones under 30 were 1 to 22% off, but no tested crystal was molecular or hydrogen-bonded."}, "notes": ["Harmonic stretches of bonds to H lie several per cent above the real ones.", "Any group that turns in the real crystal, and would add to the static permittivity, is held here in one orientation.", "The indices and the reflectance, at normal incidence, hold well below the gap and above the vibrations, and the polarisability is by Clausius and Mossotti's relation. A single permittivity is a mean over directions, and the single index and the reflectance follow from the mean electronic permittivity. The principal indices are listed lowest first, and the birefringence is their spread.", "Tensors have x along a and y in the plane of a and b, and a Born tensor is that of the atom at its site's listed position, with a row for each direction of the field. An element's sites are numbered in the structure's order.", "The listed frequencies are harmonic, at Γ and transverse, with each degenerate set given once. Stability away from Γ wasn't calculated.", "The remaining notes are on the crystal's structure and ground state.", "Tb is calculated as trivalent, with its 4f electrons held in the core, so their moment and levels are left out. Its PAW file is pslibrary's, regenerated with an added f projector that was set by agreement with VASP.", "Tb's filled 4f level can really lie above the anions' bands, and narrow the gap greatly.", "The gap in r²SCAN is usually too narrow, unless a real 4f level lies inside it."], "structure": {"cell": {"a": 6.183, "b": 3.656, "c": 6.654, "beta": 108.07}, "sites": [["Tb", "2e", 0.2094, 0.25, 0.383], ["O", "2e", 0.0538, 0.25, 0.6611], ["O", "2e", 0.603, 0.25, 0.4117], ["H", "2e", 0.156, 0.25, 0.8045], ["H", "2e", 0.6209, 0.25, 0.2724], ["Cl", "2e", 0.7365, 0.25, 0.9309]], "relaxed_in": "r²SCAN", "starting_structure": "a measured one from the Crystallography Open Database"}, "values": {"static_permittivity": 9.84, "electronic_permittivity": 3.32, "ionic_permittivity": 6.53, "refractive_index": 1.82, "principal_refractive_indices": [1.783, 1.835, 1.845], "birefringence": 0.062, "reflectance_below_the_gap": 0.085, "electronic_polarisability_Å3_per_formula_unit": 7.44, "static_permittivity_tensor": [[9.61, 0, 1.16], [0, 11.7, 0], [1.16, 0, 8.23]], "electronic_permittivity_tensor": [[3.21, 0, -0.07], [0, 3.41, 0], [-0.07, 0, 3.33]], "born_charges_e": [{"site": "Tb", "mean": 3.74, "tensor": [[3.68, 0, -0.05], [0, 4.03, 0], [-0.09, 0, 3.5]]}, {"site": "O1", "mean": -1.72, "tensor": [[-1.8, 0, 0.33], [0, -1.74, 0], [0.29, 0, -1.61]]}, {"site": "O2", "mean": -1.7, "tensor": [[-1.75, 0, -0.34], [0, -1.88, 0], [-0.28, 0, -1.46]]}, {"site": "H1", "mean": 0.47, "tensor": [[0.31, 0, -0.01], [0, 0.55, 0], [0.01, 0, 0.56]]}, {"site": "H2", "mean": 0.47, "tensor": [[0.5, 0, -0.07], [0, 0.39, 0], [-0.09, 0, 0.52]]}, {"site": "Cl", "mean": -1.26, "tensor": [[-0.93, 0, 0.14], [0, -1.35, 0], [0.17, 0, -1.51]]}], "infrared_active_frequencies_cm-1": [98, 135, 178, 275, 286, 309, 344, 388, 460, 575, 728, 732, 788, 3710, 3723], "permittivity_that_each_adds": [1.5, 1.51, 1.09, 0.79, 0.62, 0.04, 0.17, 0.1, 0.06, 0.43, 0.0, 0.17, 0.03, 0.0, 0.01], "other_optical_frequencies_cm-1": [102, 109, 150, 150, 164, 194, 300, 327, 357, 378, 406, 430, 602, 721, 739, 816, 3709, 3726], "highest_polar_longitudinal_frequency_cm-1": 3742}, "ground_state": {"method": "r²SCAN", "program": "our DFT code", "energy_above_hull_meV_per_atom": 0, "magnetic_order_without_4f_moments": "none"}, "notes_on_the_results": {"notes": ["Light that passes straight through the layers has indices of 1.792 and 1.845, which differ by 0.053.", "For a field straight across the layers the static permittivity is 8.23. Of the 6.53 that the ions add to the mean permittivity, 1.51 comes from the vibration at 135 cm⁻¹ (kinetic energy 83% Cl and 16% Tb), 1.50 from that at 98 cm⁻¹ (82% Cl and 16% Tb) and 1.09 from that at 178 cm⁻¹ (77% Cl and 19% Tb). The polar vibrations' mean frequency, weighted by what each adds and taken over inverse squares, is 148 cm⁻¹.", "The lowest optical vibration's kinetic energy is 82% Cl and 16% Tb, and the highest one's 94% H.", "The structure's symmetry forbids piezoelectricity."]}, "run_times": {"this_property": ["Our DFT code, r²SCAN DFPT Γ-point phonons, permittivity and Born charges with their ground state (12 atoms, 60 k-points, 160-point k-mesh for the field's response in a reduced basis, 480-point k-mesh for the sum of the electric susceptibility): 2.2 min on 16 vCPUs (AMD EPYC)."]}}